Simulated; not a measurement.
{"formula": "Pb7SnTe8", "space_group": "Fm-3m", "property": "surface energy and band edges", "of": {"face": "(3 1 1)", "terminations": ["half a plane of Pb, with half a plane of Te at 0.99 Å, PbSn (out of Pb3Sn) at 1.95 Å and 4 Te at 2.93 Å beneath it as cut", "2 Pb (out of Pb3Sn), with half a plane of Te at 0.99 Å, half a plane of Pb at 1.95 Å and 4 Te at 2.92 Å beneath it as cut"]}, "method": {"name": "r²SCAN+rVV10 on a slab, with HSE06 for the band edges that are marked so", "program": "dft", "known_error": "In our tests on ten faces, ionisation energies were on average 0.4 eV off in HSE06 and 0.8 in r²SCAN, and up to 1.1 and 1.7 too low (MgO), and seven faces' affinities 0.3 and 0.4 eV off on average, and up to 0.9 and 1.2; the surface energy is untested."}, "notes": ["The cut isn't flat, but goes round some atoms.", "The cut breaks 13.7 Pb–Te (3.24 to 3.27 Å) and 0.7 Sn–Te (3.20 Å) bonds per nm², for the two new faces together.", "The slab's two sides differ, so its energy and stress are their means, and any pair of numbers is in the order of the terminations.", "The slab is bare and stoichiometric. A learned potential (PET-OMat) chose its cut and starting positions, from which r²SCAN+rVV10 relaxed it, with its middle held. A reconstruction may have been missed.", "The remaining notes are on the crystal's structure and ground state.", "Without spin–orbit coupling, the gap in r²SCAN+rVV10 of a compound of Pb, Bi or Po can be far wider than the real one, as it is in PbTe and Bi₂Te₃.", "With spin–orbit coupling a gap in r²SCAN+rVV10 is usually too narrow, so it needn't be nearer the real one than the gap without."], "caution": "Some of these results are doubtful; see the notes after them.", "structure": {"cell": {"a": 12.943}, "sites": [["Pb", "4a", 0, 0, 0], ["Pb", "24d", 0, 0.25, 0.25], ["Sn", "4b", 0.5, 0.5, 0.5], ["Te", "8c", 0.25, 0.25, 0.25], ["Te", "24e", 0.2527, 0, 0]], "relaxed_in": "r²SCAN+rVV10", "starting_structure": "an ordered model of a disordered alloy, made by putting other elements into a structure from the Materials Project or the Crystallography Open Database and relaxing it with the learned potential PET-OMat", "slab": {"atoms": 80, "thickness_A": 19.5, "surface_cell": {"a": 9.15, "b": 15.85, "gamma": 106.8}}}, "values": {"mean_surface_energy_J_per_m2": 0.43, "ionisation_energy_eV": [4.1, 3.99], "electron_affinity_eV": [3.51, 3.4], "ionisation_energy_hse06_eV": [4.16, 4.06], "electron_affinity_hse06_eV": [3.43, 3.33], "mean_tensile_surface_stress_averaged_over_directions_N_per_m": 0.2, "outer_atoms_move_out_from_slab_middle_A": [{"Pb": -0.39}, {"Pb": -0.36}]}, "ground_state": {"method": "r²SCAN+rVV10", "program": "dft", "energy_above_hull_meV_per_atom": 2, "magnetic_order": "none"}, "notes_on_the_results": {"notes": ["The values leave out spin–orbit coupling, which takes the crystal's gap from 0.59 to 0.00 eV, and can move both band edges. If it inverts the bands, the real face may have states that cross the gap.", "Another cut of this face gives 0.44 J/m², as the mean of its two sides."]}, "run_times": {"this_property": ["The learned potential PET-OMat, first guess at the structure, which DFT may not use (16 atoms): 8 s on 4 vCPUs (AMD EPYC).", "The learned potential PET-OMat, screening and relaxations of candidate slabs, 3 runs (at most 128 atoms): from 60 s (1 face) to 2.6 min (8 faces) on 16 vCPUs (AMD EPYC), summing to 4.9 min.", "r²SCAN+rVV10 single point, 14 runs (cell with vacuum): from 19 s (32 atoms, 16 k-points) to 2.4 min (80 atoms, 12 k-points) on 16 vCPUs (AMD EPYC), summing to 17 min.", "r²SCAN+rVV10 single point, 4 runs: from 30 s (32 atoms, 4 k-points, cell with vacuum) to 48 s (16 atoms, 96 k-points) on 4 vCPUs (AMD EPYC), summing to 2.6 min.", "r²SCAN+rVV10 relaxation in a fixed cell, 8 runs (cell with vacuum): from 21 s (32 atoms, 9 k-points, 4 steps) to 4.0 min (80 atoms, 9 k-points, 6 steps) on 16 vCPUs (AMD EPYC), summing to 14 min.", "r²SCAN+rVV10 single point with band energies, 4 runs (cell with vacuum): from 43 s (48 atoms, 16 k-points, bands at 8 k-points) to 5.2 min (80 atoms, 8 k-points, bands at 14 k-points) on 16 vCPUs (AMD EPYC), summing to 14 min.", "r²SCAN+rVV10 single point with band energies, 2 runs (16 atoms, bands at 1 k-point): 9 s (3×3×3 k-mesh) and 15 s (4×4×4 k-mesh) on 4 vCPUs (AMD EPYC).", "HSE06 single point with band energies (16 atoms, 3×3×3 k-mesh, bands at 1 k-point): 28 s on 16 vCPUs (AMD EPYC).", "HSE06 single point (32 atoms, 4 k-points, cell with vacuum): 14 min on 16 vCPUs (AMD EPYC).", "HSE06 single point, 3 runs (48 atoms, 4 k-points, cell with vacuum): 54 to 74 min each on 32 vCPUs, summing to 3.1 h.", "Together these used 116 vCPU-hours.", "These runs were for 4 cuts of its faces together."]}}